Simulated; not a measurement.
{"formula": "InGaAs2", "space_group": "P-4m2", "property": "point defect", "of": {"defect": "Mg on Ga's site"}, "method": {"name": "HSE06 supercell at one k-point, with the atoms held where r²SCAN+rVV10 left them after a search in PBEsol, and corrected for its size", "program": "VASP 6.6.1, with our DFT code for the band gap and the permittivities, and pydefect 0.10.1 for the correction", "known_error": "Only two deep acceptors' levels were checked, which were 0.06 and 0.13 eV deeper than measured."}, "notes": ["Only the nearest neighbours are listed, so longer bonds may be left out.", "A shallow level's depth isn't the hybrid's own, since the model takes its mass and permittivity from the study in r²SCAN."], "caution": "The crystal's structure or ground state is in some doubt; see the notes after the results.", "structure": {"cell": {"a": 4.136, "c": 5.898}, "sites": [["In", "1a", 0, 0, 0], ["Ga", "1c", 0.5, 0.5, 0.5], ["As", "2g", 0, 0.5, 0.2702]], "relaxed_in": "r²SCAN+rVV10", "starting_structure": "a calculated one from the Materials Project"}, "values": {"host_band_gap_eV": 0.7, "stable_charges": [0, -1], "transition_levels": [{"charges": "0/-1", "above_valence_band_eV": 0.02, "below_conduction_band_eV": 0.68, "kind": "shallow acceptor"}]}, "ground_state": {"method": "r²SCAN+rVV10", "program": "our DFT code", "energy_above_hull_meV_per_atom": 23, "magnetic_order": "none"}, "notes_on_the_results": {"notes": ["Charges from +1 to −1 were calculated, in a supercell of 48 atoms whose images lie 11.0 Å apart. There, at one mean-value k-point, away from Γ, VASP relaxed six defect structures with PBEsol, and then, with r²SCAN+rVV10, the best at each charge that the defect held. A relaxation stops, often at its first step in the second functional, once it is predicted to gain under 4 meV more in the first or 8 meV in the second, and that gain is counted. One that runs out of steps may have up to 50 meV left. The size correction (after Kumagai and Oba) uses a static permittivity of 14.7 to 15.3 by axis. Across a direct gap of only 0.37 eV that permittivity may be too large, and so the correction too small.", "VASP then ran HSE06 on two of the defect's structures and on the perfect cell, with the atoms held. Those are the states that were stable in r²SCAN or might become so, and the hybrid hasn't tested any other charge. The valence-band top is the perfect cell's highest level, moved by r²SCAN's step from its k-point to the true top, and the gap of 0.7 eV is HSE06's by our DFT code.", "As the Fermi level rises through the gap, the defect's charge goes from 0 to −1. (0/−1) is shallow: no deeper state of its hole was found, and a hydrogen-like model with a calculated band mass of 0.38 free-electron masses binds it by roughly 0.023 eV. No positive state was found to be stable in the gap.", "Counting from the valence-band top, the study from r²SCAN+rVV10's energies, in the same gap, has (0/−1) shallow, about 0.023 eV from the valence-band top by a hydrogen-like model.", "At a charge of −1, it has 4 As at 2.56 Å, where Ga had 4 As at 2.47 Å.", "The remaining notes are on the crystal's structure and ground state.", "Another structure of this formula, one from Alexandria in space group I-42d, lies 15 meV per atom below the crystal.", "In r²SCAN+rVV10, a gap as narrow as this crystal's is often half the real one, or less."]}, "run_times": {"this_property": ["Our DFT code, r²SCAN single point, 2 runs (4 atoms): 5 s (96 k-points) and 10 s (392 k-points) on 4 vCPUs (AMD EPYC).", "Our DFT code, r²SCAN single point with band energies, 4 runs (4 atoms): from 6 s (216 k-points, bands at 3 k-points) to 14 s (216 k-points, bands at 138 k-points) on 4 vCPUs (AMD EPYC), summing to 34 s.", "Our DFT code, HSE06 single point with band energies (4 atoms, 245 k-points, bands at 1 k-point): 33 s on 16 vCPUs (AMD EPYC).", "Our DFT code, r²SCAN DFPT Γ-point phonons, permittivity and Born charges with their ground state (4 atoms, 392 k-points, further k-points of its own for the field's response): 38 s on 16 vCPUs (AMD EPYC).", "pydefect, finite-size charge corrections, 6 runs: 2 to 3 s each on 4 vCPUs, summing to 17 s.", "Its runs, timed or not, include those on the perfect crystal, and the semilocal search for the defect's structures."]}}